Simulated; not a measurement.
{"formula": "C10H14F3NO3S", "space_group": "P2_1", "property": "Bader charges", "method": {"name": "r²SCAN+rVV10, with Bader's analysis of the density", "program": "our DFT code", "known_error": "In our tests on over 100 crystals, our DFT code's and VASP's mean charges of an element differed by 0.01 e in the median, and by about 0.3 e at most, in perchlorates, where our DFT code's match a calculation with all the electrons."}, "notes": ["Sites are numbered by element in the order of the structure's list, and are given only where an element's atoms differ by 0.05 e or more.", "A Bader charge is not an oxidation state: in a salt it's usually smaller, and in an alloy it also counts how the atoms share the space.", "Our own script averages the atoms' charges, and gives any maximum of the density on a bond between two like atoms of a non-metal or metalloid to those atoms.", "The remaining notes are on the crystal's structure and ground state.", "In a crystal of molecules, the gap in r²SCAN+rVV10 was typically 35 to 45% narrower than by G₀W₀ in our tests."], "values": {"mean_charges_e": {"C": 0.41, "H": 0.09, "O": -1.23, "N": -1.33, "S": 1.75, "F": -0.68}, "charges_of_unlike_sites_e": {"C1": 0.47, "C2": -0.08, "C3": 1.57, "C4": -0.01, "C5": 0.43, "C6": 1.82, "C7": -0.03, "C8": -0.04, "C9": -0.03, "C10": -0.04, "H1": 0.09, "H2": 0.12, "H3": 0.18, "H4": 0.48, "H5": 0.03, "H6": 0.15, "H7": 0.03, "H8": 0.04, "H9": 0.02, "H10": 0.01, "H11": 0.02, "H12": 0.02, "H13": 0.03, "H14": 0.04, "O1": -1.11, "O2": -1.24, "O3": -1.35}, "mean_basin_volumes_Å3": {"C": 8.1, "H": 6.3, "O": 16.5, "N": 12.6, "S": 14.2, "F": 15.9}}, "structure": {"cell": {"a": 8.193, "b": 9.066, "c": 8.718, "beta": 110.07}, "sites": [["C", "2a", 0.0091, 0, 0.2695], ["C", "2a", 0.0951, 0.6334, 0.7236], ["C", "2a", 0.0995, 0.4765, 0.5232], ["C", "2a", 0.1576, 0.6186, 0.6021], ["C", "2a", 0.203, 0.0292, 0.3002], ["C", "2a", 0.2279, 0.0925, 0.1478], ["C", "2a", 0.3327, 0.5982, 0.1283], ["C", "2a", 0.3798, 0.231, 0.7876], ["C", "2a", 0.3911, 0.9521, 0.7736], ["C", "2a", 0.4778, 0.0974, 0.759], ["H", "2a", 0.0468, 0.4394, 0.8455], ["H", "2a", 0.1101, 0.7267, 0.8043], ["H", "2a", 0.2365, 0.6935, 0.5608], ["H", "2a", 0.2268, 0.2244, 0.4367], ["H", "2a", 0.2408, 0.2214, 0.7203], ["H", "2a", 0.2698, 0.9224, 0.3221], ["H", "2a", 0.255, 0.9507, 0.6945], ["H", "2a", 0.2575, 0.5121, 0.1615], ["H", "2a", 0.271, 0.7044, 0.131], ["H", "2a", 0.33, 0.5779, 0.0039], ["H", "2a", 0.3966, 0.938, 0.8997], ["H", "2a", 0.3983, 0.2391, 0.9176], ["H", "2a", 0.4288, 0.3326, 0.7513], ["H", "2a", 0.4572, 0.8592, 0.7408], ["O", "2a", -0.002, 0.9075, 0.3985], ["O", "2a", 0.1265, 0.4188, 0.4088], ["O", "2a", 0.4263, 0.7493, 0.4557], ["N", "2a", 0.2762, 0.1198, 0.4429], ["S", "2a", 0.4892, 0.1043, 0.5505], ["F", "2a", 0.1594, 0.2285, 0.1093], ["F", "2a", 0.154, 1.0059, 0.0163], ["F", "2a", 0.3981, 0.103, 0.1685]], "relaxed_in": "r²SCAN+rVV10", "starting_structure": "a measured one from the Crystallography Open Database"}, "ground_state": {"method": "r²SCAN+rVV10", "program": "our DFT code", "energy_above_hull_meV_per_atom": 264, "magnetic_order": "none"}, "notes_on_the_results": {"notes": ["The basins leave out 3% of the cell, where the density is under 0.001 electrons per bohr³.", "The remaining notes are on the crystal's structure and ground state.", "Its volume ends 8% smaller than in the measured structure from which it began. The calculation leaves out thermal and zero-point expansion."]}, "run_times": {"this_property": ["Our DFT code, r²SCAN+rVV10 single point with Bader charges (64 atoms, 72 k-points): 45 s on 16 vCPUs (AMD EPYC)."]}}